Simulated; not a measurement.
{"formula": "Cr2MnIrN", "space_group": "Pmm2", "property": "magnetocrystalline anisotropy and orbital moments", "method": {"name": "r²SCAN with spin–orbit coupling, in the projected form, by second variation, summed by tetrahedra", "program": "dft", "known_error": "On 20 ferromagnetic metals in our tests, given their measured structures and orders, it had the measured easy direction for 16 and the anisotropy constant within a factor of two for 10, but another order can reverse its sign. r²SCAN has no unique form for spins that can tilt. On 60 random magnets with small cells, in the DFT code but with smearing, older PAW data and coarser k-meshes, the spin–orbit part in its multicollinear form, which we trust less, differed from the projected form's by a median of 21%, and had the other sign for 6. In the projected form, second variation came within 10% of self-consistent runs for 56 of the 58 of those that had both."}, "notes": ["With so heavy an element, second variation can be a third off a self-consistent result.", "The remaining notes are on the crystal's structure and ground state.", "A non-collinear magnetic order, of which none was calculated, may be lower.", "r²SCAN can give a metal moments that are too large, or that the real one lacks, and can choose the wrong order."], "values": {"anisotropy_constant_MJ_per_m3": 15.0, "anisotropy_energy_meV_per_magnetic_atom": 1.9, "easy_axis": "c", "hard_axis": "b", "direction_is_clear_of_the_k_point_error": true, "orbital_moments_μB": {"spins along c": {"Cr1": 0.036, "Cr2": -0.006, "Mn": 0.013}, "spins along a": {"Cr1": 0.001, "Cr2": 0.059, "Mn": 0.02}}}, "structure": {"cell": {"a": 3.879, "b": 3.914, "c": 3.956}, "sites": [["Cr", "1a", 0, 0, 0], ["Cr", "1c", 0.5, 0, 0.4691], ["Mn", "1b", 0, 0.5, 0.5285], ["Ir", "1d", 0.5, 0.5, 0.9943], ["N", "1a", 0, 0, 0.5025]], "relaxed_in": "r²SCAN", "starting_structure": "a calculated one from the Alexandria database"}, "ground_state": {"method": "r²SCAN", "program": "dft", "energy_above_hull_meV_per_atom": 132, "magnetic_order": "antiferromagnetic"}, "notes_on_the_results": {"notes": ["In the calculated order, spins are opposed in all of the Cr1–Cr2 pairs at 2.68 Å and in all of the Cr1–Mn pairs at 2.70 Å. An element's sites are numbered as they come in the structure. The real crystal's pattern can be another.", "Spin–orbit coupling is added to the collinear state by second variation. In r²SCAN the spin moments within atomic spheres are Cr1 ±2.31, Cr2 ±2.11, Mn ±3.00 μB. The magnetic atoms are taken to be those of Cr1, Cr2 and Mn.", "The easiest direction is c. Spins along a cost 1.88 meV per magnetic atom more, and along b, the hardest, 2.20. The barrier between the first two is K = 15.01 MJ/m³, to within about 0.23 from the k-points and how they are summed.", "In meV per magnetic atom, the energy along a less that along c is made of +1.81 from spin–orbit coupling in second variation with smearing, +0.06 from removing the smearing and +0.01 from the dipolar fields between the atoms (without a sample's shape). Half the change in each element's spin–orbit energy is Cr +0.04, Mn +0.06, Ir +1.61, N +0.00. That splits what two elements cause together equally between them, and would add up to the first part if second order were exact.", "Orbital moments are means over a site's atoms, projected on orthogonalised (Löwdin) atomic orbitals, in second variation, and positive where parallel to the atom's spin.", "The dipolar part is summed over the spin density of the run without spin–orbit coupling. It leaves out each atom's field on itself, taking an atom to be all the points that lie nearest to it.", "In its projected form, r²SCAN sees the spin density only along the direction that is being tested, so a tilt of the spins away from that direction has no exchange field.", "The finest k-mesh has 3,920 points. The directions' energies are summed on it by tetrahedra, which have no smearing but converge more slowly with the k-mesh. The density, the spin and orbital moments and the elements' shares have a Gaussian smearing of 0.1 eV. The PAW data and the cutoff, of 627 eV, are the defaults of the DFT code.", "The anisotropy is for 0 K, and includes the dipolar energy. We haven't tested the orbital moments against measurements. The anisotropy belongs to the distorted crystal, and can be quite different in space group P4/mmm, with which the relaxation began.", "The remaining notes are on the crystal's structure and ground state.", "The crystal's relaxation began in space group P4/mmm with 5 atoms in the primitive cell, and didn't keep that symmetry."]}, "run_times": {"this_property": ["r²SCAN single point (10 atoms, 490 k-points, spin-polarised): 47 s on 8 vCPUs (Intel Xeon).", "NumPy and SciPy, dipolar sum over the spin density: 3 s on 8 vCPUs (Intel Xeon).", "r²SCAN single point with force-theorem magnetic anisotropy, continued from the converged state (10 atoms, 490 k-points, 3,920-point k-mesh for the non-self-consistent bands, spin-polarised): 5.6 min on 8 vCPUs (Intel Xeon).", "Together these used 51 vCPU-minutes."]}}